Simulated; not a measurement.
{"formula": "Tl3CrSn2Te6", "space_group": "C2/m", "property": "relaxed structure and formation energy", "method": {"name": "r²SCAN+rVV10", "program": "our DFT code"}, "notes": ["A learned potential took the relaxation's first steps, and DFT finished it. No distortion of lower symmetry was looked for, except any that an order of spins or orbitals brings, so the crystal may be unstable against one.", "The values with spin–orbit coupling rest on a further run, with no atom moved and the spins started along c. All the others leave it out. In our tests on six compounds, our DFT code and VASP differed by 0.01 eV per atom on average in the coupling's effect on the formation energy.", "The hull is built from a list of measured and predicted phases of these elements, in the same method. Most of those were relaxed by a learned potential and then loosely by DFT, which in a few left the potential's cell as it was.", "In our tests the cohesive energies of 22 transition metals missed by 0.4 eV per atom on average, and a compound carries its elements' errors in proportion.", "Without spin–orbit coupling, which lowers free atoms of Tl, Pb, Bi and Po, the cohesive energy is too high.", "The states at the Fermi level are averaged over about 0.1 eV.", "A label such as Tl1 counts that element's sites, in the structure's order.", "Our list of phases has no other structure of this formula, so none was compared.", "r²SCAN+rVV10 can give a metal moments that are too large, or that the real one lacks, and can choose the wrong order."], "caution": "Some of these results are doubtful; see the notes after them.", "values": {"formation_energy_eV_per_atom": -0.333, "energy_above_hull_meV_per_atom": 18, "cohesive_energy_eV_per_atom": 3.06, "band_gap_eV": 0.0, "states_at_fermi_level_per_eV_per_atom": 0.38, "unenhanced_sommerfeld_coefficient_mJ_per_K2_per_mol_of_atoms": 0.9, "density_g_per_cm3": 7.45, "volume_Å3_per_atom": 30.99, "magnetic_order": "antiferromagnetic", "kind_of_order_is_decided_in_this_method": false, "net_moment_μB_per_formula_unit": 0.0, "formation_energy_with_spin_orbit_eV_per_atom": -0.304, "band_gap_with_spin_orbit_eV": 0.0, "states_at_fermi_level_with_spin_orbit_per_eV_per_atom": 0.37, "dimensions_of_bonding": 3, "is_polar": false, "nearest_neighbours_Å": {"Cr–Te": 2.77, "Sn–Te": 3.04, "Tl–Te": 3.31}, "neighbours": {"Tl1": "6 Te (4 at 3.31 and 2 at 3.49 Å) [TlTe₆ octahedron, angles 72 to 108°]", "Tl2": "6 Te (2 at 3.32, 2 at 3.37 and 2 at 3.44 Å) [TlTe₆ octahedron, angles 72 to 104°]", "Cr": "6 Te (4 at 2.77 and 2 at 2.81 Å) [CrTe₆ octahedron]", "Sn": "6 Te (2 at 3.04, 2 at 3.05 and 2 at 3.06 Å) [SnTe₆ octahedron, angles 80 to 95°]", "Te1": "1 Cr at 2.81 Å, 2 Sn at 3.06 Å and 3 Tl (2 at 3.37 and 1 at 3.49 Å)", "Te2": "1 Cr at 2.77 Å, 2 Sn at 3.04 and 3.05 Å and 3 Tl (1 at 3.31, 1 at 3.32 and 1 at 3.44 Å)"}, "lowest_mixture_of_other_formulas": [{"formula": "Tl2SnTe3", "space_group": "Pnma", "share_of_atoms": 0.429, "formation_energy_eV_per_atom": -0.316, "structure_is_from": "the Materials Project"}, {"formula": "TlCrTe2", "space_group": "P-3m1", "share_of_atoms": 0.333, "formation_energy_eV_per_atom": -0.432, "structure_is_from": "the Materials Project"}, {"formula": "TlSn4Te5", "space_group": "R-3m", "share_of_atoms": 0.238, "formation_energy_eV_per_atom": -0.299, "structure_is_from": "OQMD"}], "energy_above_that_mixture_meV_per_atom": 18}, "structure": {"cell": {"a": 7.455, "b": 12.826, "c": 8.157, "beta": 107.51}, "sites": [["Tl", "2a", 0, 0, 0], ["Tl", "4g", 0, 0.3211, 0], ["Cr", "2d", 0, 0.5, 0.5], ["Sn", "4h", 0, 0.1648, 0.5], ["Te", "4i", 0.2658, 0, 0.7133], ["Te", "8j", 0.2201, 0.3472, 0.7041]], "relaxed_in": "r²SCAN+rVV10", "before_relaxation": {"source": "a calculated one from the Alexandria database", "space_group": "C2/m", "cell": {"a": 7.541, "b": 12.996, "c": 8.251, "beta": 107.69}, "sites": [["Tl", "2a", 0, 0, 0], ["Tl", "4g", 0, 0.3222, 0], ["Cr", "2d", 0, 0.5, 0.5], ["Sn", "4h", 0, 0.1648, 0.5], ["Te", "4i", 0.2705, 0, 0.7084], ["Te", "8j", 0.2165, 0.3499, 0.7005]]}}, "notes_on_the_results": {"notes": ["Through its 6 Te, each Tl shares edges with 6 Tl, 2 Cr and 4 Sn, and corners with 2 Cr and 4 Sn. Through its 6 Te, Cr shares edges with 6 Tl and 6 Sn, and corners with 6 Tl. Through its 6 Te, Sn shares edges with 6 Tl, 3 Cr and 3 Sn, and corners with 6 Tl.", "The formation energy is relative to hcp Tl, antiferromagnetic bcc Cr, grey Sn and trigonal Te.", "The magnetic order is undecided, since the lowest states are too close to rank with confidence."], "on_the_method": {"known_error": "On compounds with a large volume per atom in our tests, it missed measured formation enthalpies by 0.06 eV per atom and volumes by 1.7% on average. Its competing phases and elements may have used any of our builds. Put on one zero, their energies agreed within 0.13 meV per atom in nine of ten, but about one magnetic run in fifty ended in another state."}}, "run_times": {"relaxation_and_ground_state": ["The learned potential PET-OMat, first guess at the structure, which DFT may not use (12 atoms): 9 s on 4 vCPUs (Intel Xeon).", "Our DFT code, r²SCAN+rVV10 single point (12 atoms, 3×3×3 k-mesh, spin-polarised): 25 s on 4 vCPUs (Intel Xeon).", "Our DFT code, r²SCAN+rVV10 single point, 14 runs (spin-polarised, light settings): from 15 s (12 atoms, 180 k-points) to 63 s (24 atoms, 80 k-points) on 16 vCPUs, summing to 7.5 min.", "Our DFT code, r²SCAN+rVV10 relaxation, 7 runs (spin-polarised): from 22 s (12 atoms, 5×5×5 k-mesh, 7 steps) to 4.1 min (48 atoms, 72 k-points, 4 steps) on 16 vCPUs, summing to 15 min.", "Our DFT code, r²SCAN+rVV10 single point with band energies (48 atoms, 72 k-points, bands at 62 k-points, spin-polarised): 4.7 min on 16 vCPUs (Intel Xeon).", "Our DFT code, r²SCAN+rVV10 single point with density of states (48 atoms, 16 k-points, 128-point k-mesh for the density of states, spin-polarised): 1.8 min on 16 vCPUs (Intel Xeon).", "Our DFT code, r²SCAN+rVV10+SOC single point with density of states (48 atoms, 16 k-points, 128-point k-mesh for the density of states): 9.6 min on 16 vCPUs (Intel Xeon).", "Together these used 10 vCPU-hours."]}}